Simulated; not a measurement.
{"formula": "Li5AmO6", "space_group": "C2/m", "property": "magnetic ground state among collinear orders", "method": {"name": "r²SCAN", "program": "dft", "known_error": "On compounds of Ce, Yb and the actinides in our tests, it told rightly whether a magnet has a net moment or is an antiferromagnet in 29 of 41, and gave moments to 30 of 43 that have no magnetic order."}, "notes": ["The moments are spins alone, and a site's is that within a sphere whose radius is about 0.4 of its atom's shortest bond.", "A label such as O1 counts that element's sites, in the structure's order.", "The values with spin–orbit coupling rest on a further run, with no atom moved and the spins started along c. All the others leave it out.", "Nearly all the compounds of Am from which the hull is built are copies of like elements' compounds, so a missing competing phase is likelier than usual.", "A partly filled 5f shell has several states in r²SCAN, and a calculation can end in one that is up to 0.1 eV per atom above the lowest, with another gap and another ranking of the magnetic orders. In our tests against measurement, r²SCAN bound trivalent americium too weakly, by about 0.8 eV for each Am atom, and tetravalent by 0.4. So it can make americium divalent where it really isn't.", "The moments on americium are the spins alone, without the orbital moment, which opposes the spin and is usually as large or larger. The real moments on americium, and their order, may be quite different, or they may vanish.", "r²SCAN puts the filled 5f levels of americium too high and the empty ones too low, so the real gap may be much wider than r²SCAN's, as it was by 1.5 to 2 eV in our tests of three dioxides."], "caution": "Some of these results are doubtful; see the notes after them.", "values": {"magnetic_order": "ferromagnetic", "kind_of_order_is_decided_in_this_method": false, "net_moment_μB_per_formula_unit": 2.0, "magnetisation_T": 0.21, "site_moments_μB": {"Am": 2.28, "O1": -0.15, "O2": -0.1}, "with_spin_orbit": {"sizes_of_spin_moments_μB": {"Am": 0.21, "O": 0.01}, "net_spin_moment_μB_per_formula_unit": 0.35}, "without_it_on_the_same_k_points": {"sizes_of_spin_moments_μB": {"Am": 2.28, "O": 0.12}, "net_spin_moment_μB_per_formula_unit": 2.0}, "list_of_orders": [{"order": "spins opposed in all of the Am–Am pairs at 5.07 Å, none at 5.11 Å and none at 5.22 Å", "energy_meV_per_magnetic_atom": 0.0}, {"order": "parallel spins", "energy_meV_per_magnetic_atom": 0}, {"order": "spins opposed in none of the Am–Am pairs at 5.07 Å, all at 5.11 Å and half at 5.22 Å", "energy_meV_per_magnetic_atom": 2.2}, {"order": "spins opposed in all of the Am–Am pairs at 5.07 Å, none at 5.11 Å and all at 5.22 Å", "energy_meV_per_magnetic_atom": 2.6}]}, "structure": {"cell": {"a": 5.114, "b": 9.109, "c": 5.075, "beta": 108.06}, "sites": [["Li", "2a", 0, 0, 0], ["Li", "4g", 0, 0.3111, 0], ["Li", "4h", 0, 0.1731, 0.5], ["Am", "2d", 0, 0.5, 0.5], ["O", "4i", 0.2635, 0, 0.7282], ["O", "8j", 0.2391, 0.3421, 0.7442]], "relaxed_in": "r²SCAN", "starting_structure": "a guess, made by putting other elements into another crystal's structure, with its cell estimated from like compounds, by learned potentials and a fit to DFT's volumes"}, "ground_state": {"method": "r²SCAN", "program": "dft", "energy_above_hull_meV_per_atom": 9}, "notes_on_the_results": {"notes": ["By their coarse meshes of k-points, the list's energies can be several meV off.", "The magnetic order is undecided, since the lowest states are too close to rank with confidence. One of them has opposed spins and no net moment, and the values are for another.", "No state is clearly lower than this one, of those found from eight collinear starts. The list's distances and energies, per Am, are from rougher runs with fewer k-points, on the structure relaxed from parallel spins. With the full k-points, and relaxed only where that promised a gain, the best other state lies 0.1 meV per Am lower. That is so slight that parallel spins are shown by convention. The gap depends on the order: in r²SCAN and on the same k-points, another state, with opposed spins and no net moment, has a gap that is 0.20 eV wider. In the rougher runs, an opposed order at +3.4 meV per Am has a gap in r²SCAN that is 0.26 eV wider than parallel spins'. The list leaves out further states, from +2.8 up."]}}